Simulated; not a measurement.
{"formula": "TbB4", "space_group": "P4/mbm", "property": "relaxed structure and ground state", "method": {"name": "revPBE", "program": "our DFT code", "in_general": "The crystal is relaxed with density functional theory in our DFT code, a plane-wave PAW code, using revPBE, a GGA functional, with spin. DFT starts from a learned potential's guess (PET-MAD or PET-OMat) where that lies near the starting structure, and from the starting structure too where the guess goes far. A few collinear magnetic orders are tried wherever a moment survives, and the relaxation keeps the starting symmetry unless such an order lowers it. All this is at 0 K, for perfectly ordered crystals, without zero-point energy, spin–orbit coupling, a Hubbard U or long-range dispersion forces.", "caveats": ["Holding 4f in the core can leave false steps in formation energy against La and Lu, which keep it in the valence. We haven't measured them in revPBE. A frozen 4f shell overstates the lanthanides' contraction. In our r²SCAN tests against measured cells, insulators' volumes were typically 2% too large with Pr or Nd and 1 to 2% too small with Dy to Tm, against 0.5% too large with Y, La or Lu.", "Our PAW files hold the 4f electrons of Tb in the core, as those of a trivalent ion, so its 4f moments and levels are left out unless a method treats that shell by name."]}, "notes": ["Tb is calculated as trivalent, with its 4f electrons held in the core, so their moment and levels are left out. Its PAW file is pslibrary's, regenerated by Quantum ESPRESSO 7.5's atomic code with an added f projector that was set by agreement with VASP.", "Holding 4f in the core can leave false steps in formation energy against La and Lu, which keep it in the valence. We haven't measured them in revPBE. A frozen 4f shell overstates the lanthanides' contraction. In our r²SCAN tests against measured cells, insulators' volumes were typically 2% too large with Pr or Nd and 1 to 2% too small with Dy to Tm, against 0.5% too large with Y, La or Lu."], "structure": {"cell": {"a": 7.152, "c": 4.054}, "sites": [["Tb", "4g", 0.1822, 0.6822, 0], ["B", "4e", 0, 0, 0.2031], ["B", "4h", 0.4128, 0.9128, 0.5], ["B", "8j", 0.0387, 0.1759, 0.5]], "relaxed_in": "revPBE", "starting_structure": "a measured one from the Crystallography Open Database", "before_relaxation": {"space_group": "P4/mbm", "cell": {"a": 7.12, "c": 4.031}, "sites": [["Tb", "4g", 0.183, 0.683, 0], ["B", "4e", 0, 0, 0.207], ["B", "4h", 0.418, 0.918, 0.5], ["B", "8j", 0.044, 0.176, 0.5]]}}, "values": {"volume_Å3_per_atom": 10.37, "density_g_per_cm3": 6.48, "formation_energy_eV_per_atom": -0.588, "band_gap_eV": 0.0, "magnetic_order_without_4f_moments": "none"}, "measured": ["Measured at an unlisted temperature: a = 7.120 Å and c = 4.031 Å (Elf et al., Solid State Communications, 1981; COD 1511519). The relaxed volume is 1.5% larger. In the measured cell, the relaxed fractional coordinates put every atom within 0.06 Å of its measured place."], "notes_on_the_results": {"notes": ["Relaxed TbB₄: space group P4/mbm, 20 atoms in the primitive cell, 10.37 Å³ per atom, 6.48 g/cm³", "Neighbours: Tb has 18 B at 2.75 to 3.09 Å and 5 Tb (1 at 3.68 and 4 at 3.71 Å). B1 has 5 B (1 at 1.65 and 4 at 1.76 Å) and 4 Tb at 2.75 Å. B2 has 3 B (2 at 1.73 and 1 at 1.76 Å) and 6 Tb (4 at 2.88 and 2 at 3.09 Å). B3 has 5 B (1 at 1.73, 2 at 1.76 and 2 at 1.82 Å) and 4 Tb (2 at 2.76 and 2 at 2.85 Å).", "Formation energy: −0.588 eV per atom, from hcp Tb (space group P6_3/mmc) and α-rhombohedral B (space group R-3m).", "Magnetism: no moments survive from a start with parallel spins. Tb's 4f moment is left out, since its 4f electrons are held in the core.", "Band gap (revPBE): none, so it is a metal. Its electrons could fill whole bands, but these overlap the next by at least 0.80 eV. The density of states at the Fermi level, averaged over about 0.1 eV, is 0.10 per eV per atom."]}, "run_times": {"this_calculation": ["Our DFT code, revPBE single point, 4 runs (20 atoms): from 9 s (160 k-points, light settings) to 21 s (48 k-points, spin-polarised) on 4 vCPUs (Intel Xeon), summing to 63 s.", "Our DFT code, revPBE relaxation (20 atoms, 180 k-points, 6 steps): 15 s on 16 vCPUs (AMD EPYC).", "Our DFT code, revPBE single point with band energies (20 atoms, 216 k-points, bands at 128 k-points): 18 s on 16 vCPUs (Intel Xeon).", "Together these used 13 vCPU-minutes."]}}